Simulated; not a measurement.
{"material": "amorphous SiO₂/largely crystalline HfO₂ with an oxide layer of 75% Ge and 25% Be", "family": "dipole layers between amorphous silica and largely crystalline hafnia", "design": {"dopant": "Ge", "codopant": "Be", "share": 25}, "added_cations_1e14_per_cm2": {"Be": 1.81, "Ge": 5.44}, "method": "Learned potentials made this structure. NEP89 quenched the two films, and PET-MAD relaxed them, and then, with every mass set to 25 u, melted the middle of the stack at 5000 K, held it at 3200 K for 4.5 ps, cooled it to 1400 K in 9 ps and then to 100 K, and relaxed it. r²SCAN at 500 eV (PAW, Γ point, dipole correction) then relaxed it for up to 12 steps, towards 0.12 eV/Å. Atoms tagged 0 stayed where the potentials put them, and those tagged 2 moved as one body. The undoped stacks' and crystalline oxides' values were calculated beforehand in the DFT code, with the same PAW files. A threshold shift is the vacuum step of a blank, which is the same stack with a layer of HfO₂, less this stack's.", "check_against_measurements": "This method missed its check: for six elements, differences between mean shifts were 0.32 V off, where 0.25 was allowed and predicting no change gives 0.44. That supports a large change's direction, and not its size. The other quantities are unchecked. No measured shift was compared for Be. No measured shift was compared for Ge.", "limits": "There is no silicon channel, gate metal or fixed charge, and the layer was put at the interface by hand. The potentials have no explicit long-range electrostatics. PET-MAD's energies favour large dipoles more than r²SCAN's do, so it probably exaggerates differences between layers. The slab's free faces can set its gap. The melt's height is fixed by an assumed volume for each oxide, which the added thickness mostly repeats.", "note": "This is one small glass. Its step scatters from glass to glass by 0.6 to 1.2 V, depending on the layer, so only the mean of many is a prediction. A state's shares are as the DFT code divides it among the atoms, and another division would give other shares.", "zero_of_the_shifts": "The blank only adds HfO₂ to HfO₂, which should shift nothing, yet its vacuum step lies 0.26 ± 0.05 V from that of the stack with no layer, for an unknown cause. So the zero of these shifts is unsure by about that much, and those from the blank were mostly more negative than the measured ones. This layer's mean shift is negative from the blank and positive from the stack with no layer, so the calculation doesn't show which way it moves a threshold.", "threshold_shift_of_all_cells_V": {"mean": -0.013, "standard_error": 0.083, "cells": 125, "mean_from_the_stack_with_no_layer": 0.26}, "r2SCAN": {"vacuum_step_hafnia_less_silica_eV": -1.659, "slab_gap_eV": 4.046, "highest_filled_state_shares": {"Si": 0.0, "O": 0.95, "Hf": 0.02, "Ge": 0.02, "Be": 0.01}, "lowest_empty_state_shares": {"Si": 0.0, "O": 0.5, "Hf": 0.44, "Ge": 0.05, "Be": 0.0}, "threshold_shift_V": 0.119, "largest_force_left_eV_per_angstrom": 0.094, "dopants": {"Be": {"effective_coordination_number": 2.74, "oxygen_bond_angstrom": 1.535, "share_of_its_oxygens_on_Si": 0.17, "share_of_its_oxygens_on_Hf": 0.33}, "Ge": {"effective_coordination_number": 3.96, "oxygen_bond_angstrom": 1.754, "share_of_its_oxygens_on_Si": 0.14, "share_of_its_oxygens_on_Hf": 0.64}}, "Si_O_Si_bridges": 45, "oxygens_on_one_Si": 6, "O_O_bonds": 0}, "structure_from_the_learned_potentials": {"cell_angstrom": [10.5, 10.5, 29.0], "elements": "Si O Si O O O O Si Si Si O Si Si O O O O O Si O O O Si Si O O Si O O Si Si O Si O O O O O Si O O Si O O O O O Si Si O O O O Si Si O O O O O O Si Si O O O O Si O Si O O O Hf Hf O Hf Hf O Hf Hf O O O O O O O O O Hf Hf Hf O O O O O O O Hf Hf Hf Hf O O O O Hf O O O Hf O O Hf O O O O O Hf O O O O O Hf O O O O Hf O Hf Hf Hf Hf O O O O O Hf O Ge O O O Ge O O Be Ge O O O O O O Ge O Be Ge O Ge", "tags": "1111100100001101100111010101011000010011100001010010110000011100101110112221112112112111112221111212111212121111121222121121221211121111121112211111111111111111111111", "positions_angstrom": [[6.384, 6.848, 9.715], [9.69, 10.38, 12.376], [1.886, 4.492, 10.625], [3.452, 1.216, 12.308], [7.301, 0.256, 10.014], [4.228, 0.771, 6.072], [3.615, 0.023, 8.427], [10.24, 6.558, 10.237], [8.544, 1.323, 6.188], [1.654, 8.799, 6.693], [7.317, 7.693, 6.17], [6.32, 3.353, 6.224], [7.778, 5.666, 11.961], [6.895, 2.828, 10.224], [10.498, 6.438, 8.614], [6.435, 5.915, 11.074], [10.153, 8.104, 10.697], [3.289, 8.769, 6.523], [4.272, 9.977, 7.042], [6.837, 8.303, 10.188], [4.054, 2.963, 15.275], [0.875, 9.573, 14.779], [1.027, 1.058, 5.904], [5.604, 2.992, 9.222], [3.034, 5.487, 8.089], [4.299, 2.257, 9.882], [7.544, 6.204, 6.812], [0.796, 5.598, 11.013], [8.376, 9.32, 8.053], [4.404, 0.053, 12.914], [6.86, 2.815, 11.838], [3.107, 3.1, 7.198], [0.102, 6.146, 7.034], [7.594, 2.522, 5.64], [7.888, 10.376, 5.772], [7.622, 1.59, 12.624], [9.104, 5.886, 6.505], [1.35, 9.315, 8.234], [3.05, 1.894, 10.905], [9.92, 0.041, 9.832], [8.866, 5.921, 10.807], [2.081, 4.222, 7.734], [1.308, 1.248, 7.509], [0.946, 4.78, 6.726], [2.177, 1.953, 5.126], [2.2, 3.168, 11.483], [8.712, 1.345, 7.833], [6.618, 9.648, 11.02], [7.343, 9.203, 6.773], [6.665, 4.953, 6.232], [5.35, 3.148, 12.237], [1.139, 9.95, 5.645], [5.144, 10.062, 11.515], [4.07, 5.619, 9.287], [8.544, 0.18, 8.957], [5.803, 9.532, 7.164], [6.145, 2.661, 7.703], [0.892, 7.412, 6.384], [7.179, 6.339, 8.391], [7.812, 4.06, 12.465], [1.457, 3.846, 9.175], [8.281, 0.136, 13.102], [2.012, 0.276, 8.621], [4.918, 3.121, 5.388], [3.291, 5.31, 10.653], [10.025, 1.533, 5.544], [1.989, 1.006, 10.044], [10.418, 9.654, 11.12], [5.243, 4.545, 9.077], [3.613, 2.255, 5.898], [4.818, 7.035, 9.315], [7.375, 9.479, 12.438], [2.044, 9.685, 22.026], [9.05, 8.014, 23.156], [0.311, 5.577, 21.548], [0.64, 5.914, 15.521], [9.089, 2.702, 20.986], [5.682, 1.777, 15.749], [9.06, 4.588, 22.053], [9.867, 9.801, 15.998], [5.669, 7.741, 19.419], [7.301, 6.769, 23.284], [2.706, 4.897, 13.677], [7.488, 1.11, 20.746], [5.548, 1.621, 22.73], [5.329, 0.572, 14.151], [7.313, 8.8, 19.502], [6.551, 8.295, 15.039], [2.418, 7.378, 17.673], [4.0, 9.024, 19.544], [3.791, 0.286, 22.563], [7.292, 0.285, 22.574], [5.548, 8.022, 23.149], [3.775, 6.375, 19.62], [3.844, 3.659, 20.482], [1.364, 3.113, 15.832], [2.065, 2.033, 18.764], [3.803, 9.208, 23.866], [0.194, 9.241, 19.891], [9.051, 1.618, 22.746], [0.247, 0.64, 18.823], [2.887, 3.129, 17.019], [3.688, 0.437, 18.759], [3.811, 5.58, 21.546], [8.506, 10.431, 14.691], [2.05, 1.622, 22.728], [8.836, 6.168, 18.384], [2.039, 7.115, 21.349], [7.495, 4.767, 17.795], [3.532, 1.091, 20.733], [9.15, 2.004, 19.033], [3.467, 9.377, 13.508], [2.056, 2.723, 20.928], [5.561, 4.594, 22.043], [4.13, 1.531, 17.156], [0.29, 0.284, 22.573], [5.541, 7.114, 21.344], [3.8, 6.767, 23.287], [9.037, 10.086, 18.094], [0.296, 9.204, 23.874], [5.53, 1.364, 19.311], [7.411, 0.988, 18.586], [7.29, 9.206, 23.874], [0.529, 6.681, 19.453], [2.06, 4.592, 22.044], [0.301, 6.763, 23.293], [7.322, 3.625, 20.447], [7.316, 5.578, 21.546], [0.315, 3.766, 20.49], [3.965, 9.409, 16.575], [6.634, 5.839, 19.452], [5.55, 9.686, 22.014], [4.527, 4.135, 13.758], [1.901, 9.988, 18.339], [0.163, 5.952, 17.427], [9.18, 8.119, 19.133], [5.574, 2.652, 20.941], [2.047, 8.017, 23.154], [6.525, 3.228, 14.66], [5.616, 7.554, 17.456], [0.385, 1.253, 20.774], [9.054, 7.11, 21.348], [9.044, 9.681, 22.028], [1.975, 8.241, 19.556], [1.426, 9.648, 11.72], [1.969, 6.267, 14.435], [7.003, 2.648, 17.397], [10.363, 1.168, 16.707], [1.854, 4.786, 17.98], [10.172, 2.874, 16.045], [9.254, 2.898, 14.619], [3.173, 7.166, 15.302], [7.933, 3.329, 14.087], [1.771, 9.035, 13.338], [10.058, 8.034, 17.139], [6.446, 10.494, 16.894], [4.341, 4.663, 17.325], [9.546, 4.125, 17.186], [1.373, 7.35, 13.183], [7.283, 5.656, 16.097], [6.773, 6.584, 14.7], [7.936, 6.499, 13.343], [3.089, 8.146, 16.413], [5.643, 8.96, 16.39], [5.39, 5.841, 14.016], [3.292, 5.826, 18.03]]}, "structure_after_r2SCAN": {"cell_angstrom": [10.5, 10.5, 29.0], "elements": "Si O Si O O O O Si Si Si O Si Si O O O O O Si O O O Si Si O O Si O O Si Si O Si O O O O O Si O O Si O O O O O Si Si O O O O Si Si O O O O O O Si Si O O O O Si O Si O O O Hf Hf O Hf Hf O Hf Hf O O O O O O O O O Hf Hf Hf O O O O O O O Hf Hf Hf Hf O O O O Hf O O O Hf O O Hf O O O O O Hf O O O O O Hf O O O O Hf O Hf Hf Hf Hf O O O O O Hf O Ge O O O Ge O O Be Ge O O O O O O Ge O Be Ge O Ge", "tags": "1111100100001101100111010101011000010011100001010010110000011100101110112221112112112111112221111212111212121111121222121121221211121111121112211111111111111111111111", "positions_angstrom": [[6.376, 6.864, 9.693], [9.74, 10.39, 12.345], [1.888, 4.499, 10.627], [3.464, 1.209, 12.266], [7.294, 0.278, 9.985], [4.228, 0.771, 6.072], [3.615, 0.023, 8.427], [10.247, 6.559, 10.224], [8.544, 1.323, 6.188], [1.654, 8.799, 6.693], [7.317, 7.693, 6.17], [6.32, 3.353, 6.224], [7.795, 5.681, 11.905], [6.935, 2.852, 10.156], [10.498, 6.438, 8.614], [6.435, 5.95, 11.062], [10.144, 8.103, 10.689], [3.289, 8.769, 6.523], [4.272, 9.977, 7.042], [6.85, 8.316, 10.136], [4.072, 3.012, 15.08], [0.943, 9.56, 14.681], [1.027, 1.058, 5.904], [5.609, 3.008, 9.206], [3.034, 5.487, 8.089], [4.307, 2.256, 9.846], [7.544, 6.204, 6.812], [0.793, 5.6, 11.01], [8.376, 9.32, 8.053], [4.433, 0.055, 12.844], [6.891, 2.822, 11.765], [3.107, 3.1, 7.198], [0.102, 6.146, 7.034], [7.594, 2.522, 5.64], [7.888, 10.376, 5.772], [7.643, 1.583, 12.513], [9.104, 5.886, 6.505], [1.35, 9.315, 8.234], [3.061, 1.905, 10.872], [9.925, 0.042, 9.809], [8.864, 5.913, 10.742], [2.081, 4.222, 7.734], [1.308, 1.248, 7.509], [0.946, 4.78, 6.726], [2.177, 1.953, 5.126], [2.226, 3.175, 11.474], [8.712, 1.345, 7.833], [6.634, 9.651, 10.972], [7.343, 9.203, 6.773], [6.665, 4.953, 6.232], [5.373, 3.148, 12.134], [1.139, 9.95, 5.645], [5.163, 10.059, 11.455], [4.069, 5.632, 9.281], [8.544, 0.18, 8.957], [5.803, 9.532, 7.164], [6.145, 2.661, 7.703], [0.892, 7.412, 6.384], [7.179, 6.339, 8.391], [7.83, 4.076, 12.388], [1.465, 3.851, 9.177], [8.305, 0.157, 13.016], [2.012, 0.276, 8.621], [4.918, 3.121, 5.388], [3.292, 5.324, 10.647], [10.025, 1.533, 5.544], [1.978, 1.04, 10.023], [10.437, 9.653, 11.08], [5.245, 4.562, 9.08], [3.613, 2.255, 5.898], [4.809, 7.05, 9.303], [7.421, 9.476, 12.37], [2.069, 9.787, 21.787], [9.075, 8.116, 22.918], [0.336, 5.679, 21.309], [0.622, 5.948, 15.339], [9.118, 2.798, 20.751], [5.702, 1.856, 15.606], [9.084, 4.69, 21.815], [9.904, 9.843, 15.854], [5.669, 7.834, 19.18], [7.326, 6.871, 23.046], [2.718, 4.92, 13.527], [7.509, 1.22, 20.527], [5.573, 1.723, 22.492], [5.382, 0.572, 14.056], [7.318, 8.888, 19.245], [6.606, 8.353, 14.898], [2.401, 7.508, 17.469], [4.018, 9.131, 19.347], [3.816, 0.388, 22.325], [7.317, 0.387, 22.336], [5.572, 8.124, 22.911], [3.786, 6.468, 19.368], [3.87, 3.762, 20.252], [1.39, 3.185, 15.632], [2.088, 2.139, 18.552], [3.828, 9.31, 23.628], [0.214, 9.325, 19.688], [9.076, 1.72, 22.508], [0.277, 0.727, 18.614], [2.917, 3.237, 16.808], [3.699, 0.539, 18.55], [3.836, 5.682, 21.308], [8.516, 10.483, 14.61], [2.075, 1.724, 22.49], [8.877, 6.185, 18.276], [2.064, 7.217, 21.111], [7.538, 4.799, 17.682], [3.56, 1.208, 20.512], [9.169, 2.071, 18.819], [3.515, 9.36, 13.428], [2.08, 2.83, 20.697], [5.586, 4.696, 21.805], [4.161, 1.643, 16.984], [0.315, 0.386, 22.335], [5.566, 7.216, 21.105], [3.825, 6.869, 23.048], [9.078, 10.149, 17.892], [0.321, 9.306, 23.636], [5.557, 1.438, 19.109], [7.435, 1.03, 18.384], [7.315, 9.308, 23.636], [0.558, 6.764, 19.262], [2.085, 4.694, 21.806], [0.326, 6.865, 23.054], [7.354, 3.733, 20.157], [7.341, 5.68, 21.307], [0.336, 3.869, 20.254], [3.934, 9.51, 16.323], [6.626, 5.945, 19.233], [5.574, 9.788, 21.776], [4.556, 4.209, 13.598], [1.922, 10.086, 18.129], [0.178, 6.0, 17.251], [9.204, 8.184, 18.941], [5.594, 2.747, 20.7], [2.072, 8.119, 22.916], [6.534, 3.318, 14.529], [5.492, 7.611, 17.226], [0.41, 1.363, 20.551], [9.078, 7.212, 21.11], [9.069, 9.783, 21.79], [2.003, 8.336, 19.34], [1.464, 9.656, 11.62], [1.977, 6.277, 14.289], [7.034, 2.679, 17.205], [10.408, 1.232, 16.517], [1.921, 4.913, 17.748], [10.206, 2.934, 15.872], [9.262, 2.964, 14.466], [3.192, 7.134, 15.194], [7.945, 3.454, 13.995], [1.821, 9.046, 13.228], [10.038, 8.056, 16.968], [6.422, 10.534, 16.742], [4.391, 4.766, 17.073], [9.585, 4.171, 17.022], [1.426, 7.371, 13.036], [7.326, 5.716, 15.996], [6.796, 6.63, 14.605], [7.996, 6.5, 13.287], [3.067, 8.241, 16.199], [5.606, 9.038, 16.171], [5.418, 5.914, 13.893], [3.356, 5.98, 17.724]]}, "run_times": ["melt and quench of 2 cells with the learned potential PET-MAD, 64 runs (166 atoms): 2,776 to 7,722 s each on 4 vCPUs (AMD EPYC, Intel Xeon).", "r²SCAN relaxation, 128 runs (166 atoms): 108 to 814 s each on 16 vCPUs (AMD EPYC, Intel Xeon).", "HSE06 single point, 4 runs (166 atoms): 473 to 689 s each on 16 vCPUs (AMD EPYC)."]}